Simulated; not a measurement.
{"formula": "C14H16O2Pd", "space_group": "C222_1", "property": "relaxed structure and formation energy", "method": {"name": "r²SCAN+rVV10", "program": "dft", "known_error": "On molecular and organic crystals with hydrogen in our tests, none with a Hubbard U, it put 14 formation energies 0.1 eV per atom below their measured enthalpies, and made volumes 5% too small, on average. Its competing phases and elements may have used any of our builds. Put on one zero, their energies agreed within 0.13 meV per atom in nine of ten, but about one magnetic run in fifty ended in another state."}, "notes": ["The hull is built from a list of measured and predicted phases of these elements, in the same method. Most of those were relaxed by a learned potential and then loosely by DFT, which in a few left the potential's cell as it was.", "In our tests the cohesive energies of 22 transition metals missed by 0.4 eV per atom on average, and a compound carries its elements' errors in proportion.", "The formation energy leaves out zero-point energy, which matters with so much hydrogen.", "The cohesive energy is relative to free atoms, and not to free molecules.", "An organic compound can lie far above the hull and still keep, since its bonds change only over high barriers.", "The groups are judged by their atoms' distances, and leave out bonds to metals.", "A label such as H1 counts that element's sites, in the structure's order.", "Our list of phases has no other structure of this formula, so none was compared.", "In a crystal of molecules, the gap in r²SCAN+rVV10 was typically 35 to 45% narrower than by G₀W₀ in our tests."], "values": {"formation_energy_eV_per_atom": -0.099, "energy_above_hull_meV_per_atom": 212, "cohesive_energy_eV_per_atom": 4.81, "band_gap_eV": 2.32, "gap_is_direct": false, "least_direct_gap_eV": 2.33, "density_g_per_cm3": 1.88, "volume_Å3_per_atom": 8.62, "magnetic_order": "none", "covalent_groups_of_non_metals_per_formula_unit": {"C6H4O2": 1, "C8H12": 1}, "dimensions_of_bonding": 0, "is_polar": false, "nearest_neighbours_Å": {"H–C": 1.09, "C–O": 1.25, "Pd–C": 2.2}, "neighbours": {"Pd": "10 C at 2.20 to 2.50 Å [2 more C at 2.99 Å]", "H1, H2, H3, H4, H5, H6, H7 and H8": "1 C at 1.09 to 1.10 Å", "C1": "1 O at 1.25 Å, 2 C at 1.47 Å and 1 Pd at 2.50 Å", "C2, C3, C4 and C5": "1 H at 1.09 Å, 2 C at 1.38 to 1.51 Å (C–C–C 122 to 127°) and 1 Pd at 2.20 to 2.34 Å", "C6 and C7": "2 H at 1.09 to 1.10 Å (106° apart) and 2 C at 1.51 to 1.54 Å (C–C–C 113 to 115°)", "O": "1 C at 1.25 Å"}, "lowest_mixture_of_other_formulas": [{"formula": "CH4", "space_group": "I-43m", "share_of_atoms": 0.455, "formation_energy_eV_per_atom": -0.258, "structure_is_from": "the Materials Project"}, {"formula": "C", "share_of_atoms": 0.333}, {"formula": "H2O", "space_group": "R-3", "share_of_atoms": 0.182, "formation_energy_eV_per_atom": -1.067, "structure_is_from": "the Materials Project"}, {"formula": "Pd", "share_of_atoms": 0.03}], "energy_above_that_mixture_meV_per_atom": 212}, "structure": {"cell": {"a": 6.789, "b": 15.798, "c": 10.611}, "sites": [["Pd", "4b", 0, 0.1744, 0.25], ["H", "8c", 0.1104, 0.0525, 0.8108], ["H", "8c", 0.1109, 0.4337, 0.8279], ["H", "8c", 0.1583, 0.1235, 0.4654], ["H", "8c", 0.1614, 0.4866, 0.3578], ["H", "8c", 0.1807, 0.215, 0.6339], ["H", "8c", 0.1847, 0.2149, 0.8704], ["H", "8c", 0.1954, 0.1098, 0.0541], ["H", "8c", 0.2153, 0.472, 0.1163], ["C", "8c", 0.002, 0.3025, 0.1117], ["C", "8c", 0.1002, 0.0826, 0.3919], ["C", "8c", 0.1025, 0.074, 0.1184], ["C", "8c", 0.1808, 0.2927, 0.3162], ["C", "8c", 0.1829, 0.2927, 0.186], ["C", "8c", 0.2028, 0.0039, 0.1912], ["C", "8c", 0.2464, 0.471, 0.8275], ["O", "8c", 0.0034, 0.313, 0.9954]], "relaxed_in": "r²SCAN+rVV10", "before_relaxation": {"source": "a measured one from the Crystallography Open Database", "space_group": "P2_1", "cell": {"a": 6.903, "b": 10.788, "c": 8.754, "beta": 113.22}, "sites": [["Pd", "2a", 0.1751, 0, 0.3501], ["H", "2a", 0.021, 0.3874, 0.439], ["H", "2a", 0.021, 0.6044, 0.43], ["H", "2a", 0.043, 0.7124, 0.785], ["H", "2a", 0.068, 0.2864, 0.806], ["H", "2a", 0.1174, 0.9163, 0.9197], ["H", "2a", 0.1608, 0.4437, 0.0858], ["H", "2a", 0.1881, 0.1019, 0.9325], ["H", "2a", 0.259, 0.7874, 0.202], ["H", "2a", 0.261, 0.2134, 0.206], ["H", "2a", 0.2849, 0.627, 0.0437], ["H", "2a", 0.3111, 0.5811, 0.8792], ["H", "2a", 0.3328, 0.4022, 0.0164], ["H", "2a", 0.3615, 0.8975, 0.0303], ["H", "2a", 0.406, 0.6074, 0.429], ["H", "2a", 0.4102, 0.0832, 0.0827], ["H", "2a", 0.42, 0.3904, 0.44], ["C", "2a", 0.0192, 0.6357, 0.8398], ["C", "2a", 0.02, 0.3633, 0.8444], ["C", "2a", 0.1119, 0.9335, 0.5787], ["C", "2a", 0.1133, 0.0606, 0.5869], ["C", "2a", 0.1752, 0.864, 0.1575], ["C", "2a", 0.179, 0.1364, 0.1582], ["C", "2a", 0.1947, 0.4437, 0.9859], ["C", "2a", 0.2171, 0.5784, 0.9402], ["C", "2a", 0.23, 0.9336, 0.03], ["C", "2a", 0.258, 0.0661, 0.045], ["C", "2a", 0.2991, 0.8655, 0.6017], ["C", "2a", 0.303, 0.1372, 0.6038], ["C", "2a", 0.4659, 0.9368, 0.5788], ["C", "2a", 0.4761, 0.0639, 0.5871], ["O", "2a", 0.3122, 0.2484, 0.6231], ["O", "2a", 0.312, 0.7482, 0.6249]]}}, "measured": ["The calculation began from the structure of COD 4062003 (Organometallics, 2003)."], "notes_on_the_results": {"notes": ["DFT reaches this structure both by itself and after a learned potential has taken the relaxation's first steps. No distortion of lower symmetry was looked for, except any that an order of spins or orbitals brings, so the crystal may be unstable against one.", "Its volume ends 5% smaller than in the measured structure from which it began. The calculation leaves out thermal and zero-point expansion.", "The crystal's relaxation began in space group P2_1 with 66 atoms in the primitive cell, and ended within 0.03 Å of the higher symmetry of space group C222_1.", "The strongest bonds, judged by their lengths, form separate PdH₁₆C₁₄O₂ groups, and the shortest contact between those is H–H at 2.24 Å. Between atoms other than H it is C–O at 3.32 Å.", "The formation energy is relative to fcc Pd (ferromagnetic in r²SCAN+rVV10, unlike the real metal; the moments lower that metal by about 10 meV per Pd atom), H₂ molecules, graphite and O₂ molecules.", "No moments survive from a start with parallel spins.", "The band gap is indirect, from a point near k = (0.11, 0.67, 0) to Γ. At their nearest, the two edges' k-points lie 0.28 Å⁻¹ apart. The least direct gap lies at a point near k = (0.02, 0.36, 0). Here k is in the reciprocal axes of the conventional cell."]}, "run_times": {"relaxation_and_ground_state": ["The learned potential PET-MAD, first guess at the structure, which DFT may not use (66 atoms): 45 s on 4 vCPUs (AMD EPYC).", "r²SCAN+rVV10 single point, 2 runs (66 atoms, 20 k-points, spin-polarised): 27 to 30 s each on 16 vCPUs (Intel Xeon).", "r²SCAN+rVV10 relaxation, 4 runs (66 atoms): from 31 s (12 k-points, 5 steps) to 59 s (20 k-points, 13 steps) on 16 vCPUs (Intel Xeon), summing to 2.9 min.", "r²SCAN+rVV10 single point with band energies, 3 runs (66 atoms, 20 k-points): from 18 s (bands at 20 k-points) to 51 s (bands at 75 k-points) on 16 vCPUs (Intel Xeon), summing to 1.7 min.", "Together these used 91 vCPU-minutes."]}}